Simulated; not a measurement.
{"formula": "PON", "space_group": "I2_12_12_1", "property": "lattice thermal conductivity", "of": {"temperature_K": 600}, "method": {"name": "the phonons' Boltzmann equation with three-phonon, four-phonon and isotope scattering, and wave-like tunnelling between branches, on forces from r²SCAN", "program": "The DFT code, phono3py 4.13 and FourPhonon 1.3, with our own scripts for the force constants", "known_error": "In our test of r²SCAN near 300 K on 44 crystals that are bonded in three dimensions, it lay typically 13% above single crystals' measured values and 50% above polycrystals', and one in ten was off by a factor of 2."}, "notes": ["The conductivity is a mean over directions, for the perfect lattice as it is at 0 K, whether or not that survives to this temperature.", "The force constants were fitted to the forces in 244 randomly displaced supercells, with Born charges found by perturbation theory with r²SCAN.", "The strongest bonds set the cubic forces' share, which says little of a loosely held atom.", "The carriers' medians are weighted by the heat that each mode carries, and that of the free path needn't be the product of the other two. These medians follow whichever modes still carry the heat, so more scattering can raise them.", "Branches are counted from the lowest at each wavevector.", "The phonons' mesh has 2,002 wavevectors, and a listed mode's share of the heat is that of all its equivalent wavevectors together. The modes nearest Γ also stand for the longer waves that the mesh misses, so their shares, and those of the lowest frequencies, depend on the mesh.", "Tunnelling between branches is in the conductivity, and is left out of the shares of the heat and of the medians.", "The grains' walls are taken to scatter every phonon. The values by axis within one grain include tunnelling.", "The crystal is taken as perfectly ordered, and any mixing of its elements on one kind of site, as in a solid solution, would usually lower the conductivity, and greatly if their masses differ widely.", "Wavevectors q are in the reciprocal axes of the conventional cell.", "The remaining notes are on the crystal's structure and ground state.", "The gap in r²SCAN is typically 20 to 30% too narrow, by our tests."], "structure": {"cell": {"a": 4.449, "b": 4.777, "c": 7.024}, "sites": [["P", "4c", 0, 0.25, 0.1391], ["O", "4b", 0.25, 0.3749, 0], ["N", "4a", 0.144, 0, 0.25]], "relaxed_in": "r²SCAN", "starting_structure": "a calculated one from the Materials Project"}, "values": {"conductivity_W_per_m_K": 24, "conductivity_by_axis_W_per_m_K": {"a": 24, "b": 28, "c": 22}, "isotopically_pure_conductivity_W_per_m_K": 24, "conductivity_in_100_nm_grains_W_per_m_K": 18, "conductivity_by_axis_within_one_100_nm_grain_W_per_m_K": {"a": 17, "b": 20, "c": 16}, "frequency_below_which_heat_is_carried_in_100_nm_grains_cm-1": {"50%": 166, "90%": 407}, "percent_of_heat_by_the_lowest_three_branches_in_100_nm_grains": 78, "lattice_thermal_diffusivity_mm2_per_s": 9.1, "isochoric_heat_capacity_MJ_per_m3_K": 2.7, "heat_carriers": {"median_free_path_nm": 20, "median_speed_km_per_s": 5.3, "median_lifetime_ps": 3.7, "percent_of_heat_capacity_that_carries_half_the_heat": 4.4}, "frequency_below_which_heat_is_carried_cm-1": {"50%": 138, "90%": 351}, "percent_of_heat_by_frequency_cm-1": {"0 to 50": 12, "50 to 100": 21, "100 to 150": 23, "150 to 200": 16, "200 to 250": 9, "250 to 300": 6, "300 to 350": 3, "350 to 400": 3, "400 to 450": 2, "450 to 500": 1, "over 500": 4}, "percent_of_heat_by_branch": {"1": 21, "2": 31, "3": 31, "4": 3, "5": 3, "6": 3, "7 to 18": 7}, "modes_that_carry_the_most_heat": [{"branch": 3, "at": "q = (0, 0, 1/7)", "equivalent_wavevectors": 2, "frequency_cm-1": 52, "speed_km_per_s": 7.7, "lifetime_ps": 66, "percent_of_heat": 1.9}, {"branch": 3, "at": "q = (1/13, 0, 0)", "equivalent_wavevectors": 2, "frequency_cm-1": 41, "speed_km_per_s": 7.0, "lifetime_ps": 92, "percent_of_heat": 1.7}, {"branch": 2, "at": "q = (1/13, 1/11, 0)", "equivalent_wavevectors": 4, "frequency_cm-1": 46, "speed_km_per_s": 5.8, "lifetime_ps": 56, "percent_of_heat": 1.4}, {"branch": 3, "at": "q = (0, 1/11, 0)", "equivalent_wavevectors": 2, "frequency_cm-1": 47, "speed_km_per_s": 7.3, "lifetime_ps": 56, "percent_of_heat": 1.3}, {"branch": 2, "at": "q = (1/13, 1/11, 1/7)", "equivalent_wavevectors": 8, "frequency_cm-1": 59, "speed_km_per_s": 5.4, "lifetime_ps": 31, "percent_of_heat": 1.2}, {"branch": 3, "at": "q = (1/13, 1/11, 0)", "equivalent_wavevectors": 4, "frequency_cm-1": 51, "speed_km_per_s": 6.7, "lifetime_ps": 35, "percent_of_heat": 1.1}, {"branch": 3, "at": "q = (1/13, 0, 1/7)", "equivalent_wavevectors": 4, "frequency_cm-1": 70, "speed_km_per_s": 7.6, "lifetime_ps": 24, "percent_of_heat": 1.0}, {"branch": 1, "at": "q = (1/13, 1/11, 1/7)", "equivalent_wavevectors": 8, "frequency_cm-1": 42, "speed_km_per_s": 3.9, "lifetime_ps": 43, "percent_of_heat": 0.9}], "heat_capacity_weighted_anharmonic_linewidth_percent_of_frequency": 1.5, "cubic_forces_at_classical_thermal_displacements_percent_of_harmonic": 16, "four_phonon_percent_of_heat_carrying_phonons_scattering": 13, "tunnelling_percent_of_conductivity": 2}, "ground_state": {"method": "r²SCAN", "program": "dft", "energy_above_hull_meV_per_atom": 0, "magnetic_order": "none"}, "notes_on_the_results": {"notes": ["The conductivity would be 16% higher without four-phonon scattering, and 2% lower in the relaxation-time approximation.", "Our own correction for the longest sound waves, which phono3py's mesh samples poorly, gives 7% of the conductivity.", "By the fitted force constants, the lowest optical mode at Γ is 229 cm⁻¹, with 82% of its kinetic energy on N and 17% on O; and the lowest mode of the waves that double the cell, at the zone-boundary point q = (0, 0, 1), is 75 cm⁻¹, with 61% of its kinetic energy on N and 29% on P. A mode can be low because its atoms are heavy, so these shares needn't show which atom is held most loosely.", "A separate calculation of its harmonic spectrum, by frozen waves, found no imaginary mode at its own wavevectors."]}, "run_times": {"this_property": ["Drawing of randomly displaced supercells: 1 s on 4 vCPUs (Intel Xeon).", "r²SCAN single point, 248 runs: from 3 s (18 atoms, 9 k-points) to 15 s (30 atoms, 12 k-points) on 4 vCPUs (AMD EPYC), summing to 31 min.", "r²SCAN DFPT permittivity and Born charges with their ground state (6 atoms, 5×5×5 k-mesh, further k-points of its own for the field's response): 10 s on 4 vCPUs (AMD EPYC).", "phono3py and FourPhonon, phonon Boltzmann transport with three-phonon scattering and randomly sampled four-phonon processes, after a fit of force constants to given forces (6 atoms, 2,002 three-phonon q-points): 4.7 min on 16 vCPUs (AMD EPYC).", "Together these used 3.3 vCPU-hours."]}}